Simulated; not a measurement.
{"formula": "Sc2Ni2Sn", "space_group": "Cmmm", "property": "optical response and colour of a metal", "method": {"name": "r²SCAN", "program": "dft", "known_error": "In our tests on 21 metals, its reflectance near 633 nm missed the measured one by 4 percentage points in the median, but by 19 to 28 in copper, TiN and AuAl₂, and in an earlier test by 38 in VN."}, "notes": ["The spectrum is that of independent particles, without local fields or spin–orbit coupling. The free electrons' damping isn't calculated, but taken as 0.1 eV. The transitions between bands are smeared by 0.1 eV, and their lifetimes, which would smooth peaks and dips, are left out.", "A reflectance is a flat surface's at normal incidence, and the colour is that of its mirror reflection in daylight. They and ε are means over polarisations. The film is free-standing and has that mean ε, and the sunlight is AM1.5G. The sphere is far smaller than the wavelength, and a value for a range is a mean over photon energy. The dip is the lowest clear local minimum from 390 to 750 nm, and its place is only rough.", "The lowest plasmon is taken as the first energy at which ε₁ rises through zero with an ε₂ under 2, or under 5 if that zero is sharp. The strongest peak of energy loss can lie far higher. Over 8 eV ε₁ often grazes zero, so the plasmon can be many eV wide, and another zero could have counted. Its energy hasn't been tested against measurement."], "values": {"unscreened_plasma_energy_of_free_electrons_eV": 4.79, "least_unscreened_plasma_energy_over_polarisations_eV": 3.05, "polarisation_of_plasmon_and_onset": "along c", "lowest_plasmon_eV": 14.04, "interband_onset_eV": null, "reflectance_percent": {"450 nm": 52, "550 nm": 47, "633 nm": 52, "650 nm": 53}, "permittivity_at_633_nm": {"ε1": -0.58, "ε2": 14}, "dip_in_reflectance": {"wavelength_nm": 550, "reflectance_percent": 47}, "interband_ε2": {"0.5 eV": 41, "0.75 eV": 33, "1 eV": 25, "1.25 eV": 27, "1.5 eV": 19, "2 eV": 14, "3 eV": 15, "5 eV": 8.3}, "plasmonic_quality_−ε1/ε2_at_633_nm": 0.04, "colour_CIELAB": {"L*": 75, "a*": 4, "b*": -3, "C*": 5}, "sunlight_absorbed_by_an_opaque_piece_percent": 42, "daylight_through_a_10_nm_film_percent": 30, "width_of_hyperbolic_range_eV": 0.0, "absorption_of_a_small_sphere_in_water_um2_per_um3": {"400 to 700 nm": 15, "700 to 1350 nm": 5.6}, "mean_interband_ε2_from_800_to_2500_nm": 28}, "structure": {"cell": {"a": 3.893, "b": 13.369, "c": 3.329}, "sites": [["Sc", "4i", 0, 0.1401, 0], ["Ni", "4j", 0, 0.3044, 0.5], ["Sn", "2c", 0.5, 0, 0.5]], "relaxed_in": "r²SCAN", "starting_structure": "a calculated one from the Alexandria database"}, "ground_state": {"method": "r²SCAN", "program": "dft", "energy_above_hull_meV_per_atom": 20, "magnetic_order": "none"}, "notes_on_the_results": {"notes": ["The free electrons' plasma energy is 4.79 eV (5.2 along a, 3.1 along b and 5.7 along c). The plasmon is given for light polarised along c, where the crystal conducts best. With the transitions between bands, the lowest plasmon lies at 14.04 eV, where that polarisation's ε₁ rises through zero and ε₂, with the free electrons' part, is 0.56.", "Up to 8 eV, the mean ε₂ of the transitions between bands has a local peak of 18 at 2.6 eV. For light polarised along c, the ε₂ of the transitions between bands is already over 1 at 0.3 eV, the lowest energy that is looked at, so no onset is given. A clear window, in which it stays under 1 just above the plasmon, is looked for only where the plasmon lies under 5 eV.", "At 633 nm, by axis, ε is 0.04 + 13i along a, 6.1 + 18i along b and −7.9 + 13i along c. Depending on the polarisation, it reflects 47% along a, 47% along b and 62% along c, a contrast of 15 points.", "The absorption of a small sphere of it in water has no strong, clear peak between 0.5 and 5 eV, but rises to 61 μm² per μm³ by 5 eV. The sphere's plasmon needs ε₁ near −3.5 and a small ε₂.", "From 0.97 eV to 2.90 eV, ε₁ is negative for one polarisation and positive for another, and that is the widest of several such stretches. But to count as hyperbolic it has to be larger in size than ε₂ in both, and no such range is 0.05 eV wide. Within that stretch it comes nearest at 1.30 eV, where ε is −9.6 + 18i along a, 12 + 19i along b and −26 + 43i along c.", "The remaining notes are on the crystal's structure and ground state.", "Another structure of this formula, a measured one (COD 1539766) in space group P4/mbm, lies 7 meV per atom below the crystal."]}, "run_times": {"this_property": ["r²SCAN single point with independent-particle optics (5 atoms, 672 k-points, 336-point k-mesh for the optics, 85 bands, k·p interpolation between the k-points): 71 s on 4 vCPUs (Intel Xeon)."]}}